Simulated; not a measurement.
{"material": "V on CdSe(000-1)", "family": "semiconductors under one contact", "design": {"semiconductor": "CdSe", "face": "(000-1)", "contact": "V"}, "name": "V on CdSe(000-1)", "semiconductor": "CdSe", "semiconductor_face": "(000-1)", "contact": "V", "contact_structure": "bcc", "contact_space_group": "Im-3m", "spin": "none, so any magnetic order is left out", "terminating_element": null, "segregated_element": null, "method": "Periodic cells of alternating semiconductor and contact, each with two interfaces and its own orientation of the contact, which takes the strain. The learned potential PET-MAD chose each cell's endings and arrangement. Our DFT code then relaxed all but the semiconductor's middle in r²SCAN (PAW, 480 eV). A barrier joins r²SCAN's Fermi level to the bulk's HSE06 band edges through the electrostatic potential in that middle, with spin–orbit coupling in the valence edge. It is the named face's, and the interface energy is the mean of that face's and the opposite one's. The interface energy is against the bulk semiconductor and the strained contact, whose strain energy is the learned potential's, at the chemical potentials given, which are in the middle of any range that is left free, and against the pure element for any added atoms. That with no reservoir has each cell at the potentials that favour it least, of those that the two crystals allow. A relaxation has settled once its forces are under 0.12 eV/Å and the next step promises under 0.03 eV, or once they are under 0.35 eV/Å and two steps have gained under 0.03 eV.", "check_against_measurements": {"summary": "The calculated electron barriers were compared with 84 published values, for cleanly laid metals and a few silicides on 16 semiconductors, and their difference between two semiconductors under one contact was 0.42 eV off (root mean square), or 0.38 eV without two partly finished cases. Diamond, SiC, GaN and ZnO were then set aside, as their barriers had been 0.6 to 1.2 eV off in separate checks of changing the contact, and on the other eleven it was 0.30 eV off, against 0.58 eV for predicting none, with barriers that were 0.16 eV too low on average, and nearly 0.4 eV on ZnS, ZnTe and CdTe. The difference between two contacts on one III–V crystal was worse than predicting none, and so was that between two nitrides or other such compounds on Si or Ge. On Ge, counting a later comparison, six of the seven contacts that were calculated under 0.35 eV measure 0.49 to 0.60. The ordered alloys, InAs, GaSb, AlSb, AlP, BP, BAs, BeTe, CdSe, the polar faces of CdS, compound contacts on any of these but Si and Ge, hole barriers, interface energies and the effect of changing the face are unchecked.", "properties": {"electron barrier": {"bar": "missed, with an error in a change of 0.42 eV, against a bar of 0.40 and 1.50 for predicting no change, once two partly finished cases are counted", "least_change_taken_as_resolved": "0.45 eV"}}, "failed": {"a barrier's change between two contacts on one III–V crystal": "an error in a change of 0.22 eV, against a bar of 0.40 and 0.17 for predicting no change", "a barrier's change between two nitrides or other such compounds on Si or Ge": "an error in a change of 0.36 eV, against a bar of 0.40 and 0.26 for predicting no change"}}, "notes": ["on this polar face the barrier is rough, as the potential's slope in the semiconductor's middle is followed in a straight line to the face", "every interface is clean and at 0 K; the search lets the outer 3 to 4 Å of each crystal mix, which for a reactive metal can take up most or all of the contact, as that may be only 11 Å thick", "the search is short and can miss the lowest arrangement, and the barriers have no image lowering or band bending", "the k-mesh is shifted to leave out the zone's centre, so states at a band's very edge aren't sampled; a negative barrier means that the Fermi level lies in the band, and its size is rough", "VASP supplied the band edges' small steps from the k-mesh to the true extrema, and the spin–orbit shift", "the search could add or remove outer atoms, so the element that meets the contact needn't be the one that usually ends this face"], "caution": "Some of these results are doubtful; see the notes after them.", "electron_barrier_eV": 0.16, "hole_barrier_eV": 1.26, "hse06_band_gap_eV": 1.41, "interface_energy_J_per_m2": 0.08, "interface_energy_with_no_reservoir_J_per_m2": 0.74, "values_are": "means over the cells", "cells_without_a_result": 0, "barrier_standard_error_eV": 0.08, "barrier_standard_error_is": "from the 0.14 eV by which such a contact's cells usually scatter", "chemical_potentials_against_the_elements_eV": {"Cd": -0.76, "Se": -0.76, "V": 0.0}, "cells": [{"contact_face": "(211)", "contact_strains_percent": [3.0, -2.8], "area_angstrom2": 65.4, "formula": "Cd27Se35V55", "electron_barrier_eV": 0.27, "hole_barrier_eV": 1.15, "interface_energy_J_per_m2": 0.03, "rough_electron_barrier_at_the_opposite_face_eV": -0.23, "depth_of_the_deepest_atom_whose_bonding_differs_from_the_bulks_angstrom": 3.9, "k_mesh": [4, 4, 1], "largest_force_eV_per_angstrom": 0.09, "relaxation_settled": true, "thickest_mixed_layer_angstrom": 0.5, "contact_atoms": 55, "contact_atoms_over_3.6_angstrom_from_the_semiconductors": 28, "structure_from_the_learned_potential": {"lattice_angstrom": [[8.692, 0.0, 0.0], [4.346, 7.528, 0.0], [-0.198, -3.328, 37.372]], "species": ["V", "V", "V", "V", "V", "V", "V", "V", "V", "V", "V", "V", "Se", "Se", "V", "V", "V", "V", "Se", "Se", "Se", "Se", "Cd", "Cd", "Cd", "Cd", "Se", "Se", "Se", "Se", "Cd", "Cd", "Cd", "Cd", "Se", "Se", "Se", "Se", "Cd", "Cd", "Cd", "Cd", "Se", "Se", "Se", "Se", "Cd", "Cd", "Cd", "Cd", "Se", "Se", "Se", "Se", "Cd", "Cd", "Cd", "Cd", "Se", "Se", "Se", "Se", "Cd", "Cd", "Cd", "Cd", "Se", "Se", "Se", "Se", "Cd", "Cd", "Cd", "Se", "Se", "V", "V", "V", "Se", "Se", "Se", "V", "V", "V", "V", "V", "V", "V", "V", "V", "V", "V", "V", "V", "V", "V", "V", "V", "V", "V", "V", "V", "V", "V", "V", "V", "V", "V", "V", "V", "V", "V", "V", "V", "V", "V", "V"], "cartesian_positions_angstrom": [[3.582, 2.104, -15.351], [5.8, 3.379, -15.441], [7.936, 4.608, -15.259], [1.357, 0.817, -15.246], [12.26, 7.111, -15.193], [10.093, 5.858, -15.162], [5.313, 5.605, -14.03], [7.485, 1.839, -14.028], [3.197, 4.322, -13.978], [9.661, 3.117, -13.976], [7.501, 6.853, -13.993], [5.308, 0.659, -13.975], [2.66, 1.56, -13.133], [5.23, 3.058, -13.106], [9.31, 5.423, -12.799], [7.27, 4.222, -12.868], [11.541, 6.693, -12.761], [0.584, 0.362, -12.716], [8.477, 2.505, -11.748], [6.41, 6.131, -11.754], [2.575, 4.567, -11.589], [5.239, 0.013, -11.577], [12.589, 7.268, -10.07], [2.27, 3.61, -8.972], [4.249, 0.172, -8.967], [6.548, 3.777, -8.878], [6.599, 1.223, -8.409], [8.766, 5.068, -8.434], [1.901, 1.108, -8.48], [4.362, 5.107, -8.416], [6.519, 1.255, -5.757], [8.692, 5.018, -5.757], [2.173, 1.255, -5.757], [4.346, 5.018, -5.757], [0.0, 0.0, -4.877], [2.173, 3.764, -4.877], [4.346, 0.0, -4.877], [6.519, 3.764, -4.877], [0.0, 0.0, -2.212], [2.173, 3.764, -2.212], [4.346, 0.0, -2.212], [6.519, 3.764, -2.212], [6.519, 1.255, -1.332], [8.692, 5.018, -1.332], [2.173, 1.255, -1.332], [4.346, 5.018, -1.332], [6.519, 1.255, 1.332], [8.692, 5.018, 1.332], [2.173, 1.255, 1.332], [4.346, 5.018, 1.332], [0.0, 0.0, 2.212], [2.173, 3.764, 2.212], [4.346, 0.0, 2.212], [6.519, 3.764, 2.212], [0.0, 0.0, 4.877], [2.173, 3.764, 4.877], [4.346, 0.0, 4.877], [6.519, 3.764, 4.877], [6.519, 1.255, 5.757], [8.692, 5.018, 5.757], [2.173, 1.255, 5.757], [4.346, 5.018, 5.757], [6.545, 1.304, 8.339], [8.605, 4.899, 8.398], [2.059, 1.242, 8.409], [4.419, 4.984, 8.485], [10.835, 3.747, 9.306], [8.634, 0.053, 9.521], [6.541, 3.708, 9.443], [4.318, -0.037, 9.143], [5.277, 0.56, 11.45], [10.517, 2.87, 11.793], [7.897, 1.716, 11.606], [4.36, 3.971, 12.308], [6.904, 5.962, 12.408], [5.872, 2.501, 13.483], [10.256, 0.41, 13.549], [7.868, 3.916, 13.45], [9.987, 5.096, 13.744], [8.124, -0.695, 13.675], [3.804, 1.254, 13.9], [5.484, 5.068, 14.427], [12.05, 3.697, 14.598], [9.844, 2.587, 14.712], [5.724, -0.061, 14.718], [7.752, 6.327, 14.728], [7.764, 1.433, 14.776], [5.146, 2.304, 15.913], [9.517, -0.183, 15.881], [7.246, 3.598, 15.893], [11.7, 5.982, 15.916], [9.441, 4.744, 16.076], [2.91, 1.024, 16.121], [6.929, 5.852, 17.119], [4.818, -0.455, 17.184], [6.95, 0.822, 17.158], [9.1, 2.086, 17.22], [11.288, 3.333, 17.18], [4.741, 4.604, 17.054], [2.246, 0.621, 18.474], [4.43, 1.902, 18.387], [6.585, 3.159, 18.377], [8.751, 4.38, 18.466], [10.962, 5.619, 18.412], [8.782, -0.634, 18.361], [10.587, 2.929, 19.7], [4.059, 4.179, 19.637], [6.216, 5.431, 19.621], [4.083, -0.83, 19.606], [6.277, 0.439, 19.572], [8.431, 1.685, 19.679], [10.247, 5.233, 20.896], [8.091, -1.047, 20.87], [10.258, 0.209, 20.908], [3.725, 1.485, 20.893], [5.894, 2.755, 20.868], [8.061, 4.002, 20.91]]}, "structure_relaxed_in_r2scan": {"lattice_angstrom": [[8.692, 0.0, 0.0], [4.346, 7.528, 0.0], [-0.136, -3.296, 37.346]], "species": ["V", "V", "V", "V", "V", "V", "V", "V", "V", "V", "V", "V", "Se", "Se", "V", "V", "V", "V", "Se", "Se", "Se", "Se", "Cd", "Cd", "Cd", "Cd", "Se", "Se", "Se", "Se", "Cd", "Cd", "Cd", "Cd", "Se", "Se", "Se", "Se", "Cd", "Cd", "Cd", "Cd", "Se", "Se", "Se", "Se", "Cd", "Cd", "Cd", "Cd", "Se", "Se", "Se", "Se", "Cd", "Cd", "Cd", "Cd", "Se", "Se", "Se", "Se", "Cd", "Cd", "Cd", "Cd", "Se", "Se", "Se", "Se", "Cd", "Cd", "Cd", "Se", "Se", "V", "V", "V", "Se", "Se", "Se", "V", "V", "V", "V", "V", "V", "V", "V", "V", "V", "V", "V", "V", "V", "V", "V", "V", "V", "V", "V", "V", "V", "V", "V", "V", "V", "V", "V", "V", "V", "V", "V", "V", "V", "V", "V"], "cartesian_positions_angstrom": [[3.49, 2.056, -15.527], [5.714, 3.326, -15.406], [7.884, 4.576, -15.292], [1.271, 0.778, -15.299], [12.195, 7.084, -15.221], [10.03, 5.828, -15.15], [5.261, 5.592, -14.039], [7.46, 1.81, -14.04], [3.171, 4.281, -13.988], [9.608, 3.087, -14.067], [7.432, 6.83, -14.136], [5.235, 0.677, -13.986], [2.706, 1.579, -13.253], [5.274, 3.091, -12.988], [9.321, 5.501, -12.848], [7.327, 4.232, -12.922], [11.566, 6.7, -12.753], [0.588, 0.346, -12.798], [8.51, 2.474, -11.794], [6.475, 6.17, -11.828], [2.561, 4.582, -11.595], [5.321, 0.071, -11.554], [12.664, 7.292, -10.093], [2.273, 3.628, -8.992], [4.29, 0.164, -8.98], [6.562, 3.773, -8.914], [6.636, 1.228, -8.39], [8.775, 5.07, -8.415], [1.94, 1.117, -8.466], [4.382, 5.102, -8.409], [6.519, 1.255, -5.757], [8.692, 5.018, -5.757], [2.173, 1.255, -5.757], [4.346, 5.018, -5.757], [0.0, 0.0, -4.877], [2.173, 3.764, -4.877], [4.346, 0.0, -4.877], [6.519, 3.764, -4.877], [0.0, 0.0, -2.212], [2.173, 3.764, -2.212], [4.346, 0.0, -2.212], [6.519, 3.764, -2.212], [6.519, 1.255, -1.332], [8.692, 5.018, -1.332], [2.173, 1.255, -1.332], [4.346, 5.018, -1.332], [6.519, 1.255, 1.332], [8.692, 5.018, 1.332], [2.173, 1.255, 1.332], [4.346, 5.018, 1.332], [0.0, 0.0, 2.212], [2.173, 3.764, 2.212], [4.346, 0.0, 2.212], [6.519, 3.764, 2.212], [0.0, 0.0, 4.877], [2.173, 3.764, 4.877], [4.346, 0.0, 4.877], [6.519, 3.764, 4.877], [6.519, 1.255, 5.757], [8.692, 5.018, 5.757], [2.173, 1.255, 5.757], [4.346, 5.018, 5.757], [6.542, 1.332, 8.341], [8.618, 4.916, 8.419], [2.048, 1.256, 8.416], [4.393, 5.02, 8.496], [10.838, 3.755, 9.343], [8.616, 0.075, 9.501], [6.518, 3.745, 9.38], [4.316, -0.01, 9.134], [5.303, 0.727, 11.399], [10.573, 2.816, 11.846], [7.932, 1.731, 11.666], [4.384, 3.934, 12.345], [6.886, 5.972, 12.476], [5.923, 2.5, 13.55], [10.288, 0.42, 13.678], [7.805, 3.923, 13.526], [10.003, 5.072, 13.737], [8.157, -0.712, 13.72], [3.885, 1.159, 13.923], [5.475, 5.029, 14.499], [12.07, 3.63, 14.652], [9.808, 2.592, 14.74], [5.784, -0.087, 14.798], [7.764, 6.299, 14.799], [7.769, 1.428, 14.8], [5.145, 2.278, 15.978], [9.527, -0.181, 15.944], [7.242, 3.584, 15.965], [11.723, 5.949, 15.971], [9.435, 4.736, 16.096], [2.921, 1.005, 16.158], [6.927, 5.842, 17.149], [4.832, -0.473, 17.266], [6.952, 0.836, 17.233], [9.111, 2.1, 17.243], [11.28, 3.312, 17.179], [4.719, 4.593, 17.099], [2.243, 0.615, 18.469], [4.421, 1.896, 18.422], [6.544, 3.148, 18.39], [8.724, 4.378, 18.467], [10.956, 5.597, 18.435], [8.749, -0.635, 18.382], [10.588, 2.93, 19.697], [4.013, 4.178, 19.63], [6.173, 5.418, 19.545], [4.077, -0.839, 19.587], [6.273, 0.411, 19.584], [8.422, 1.677, 19.637], [10.218, 5.23, 20.886], [8.076, -1.054, 20.845], [10.225, 0.227, 20.83], [3.712, 1.456, 20.887], [5.859, 2.738, 20.827], [8.047, 3.962, 20.826]]}}, {"contact_face": "(110)", "contact_strains_percent": [3.0, 1.0], "area_angstrom2": 98.1, "formula": "Cd41Se51V105", "electron_barrier_eV": 0.02, "hole_barrier_eV": 1.4, "interface_energy_J_per_m2": 0.06, "rough_electron_barrier_at_the_opposite_face_eV": -0.41, "depth_of_the_deepest_atom_whose_bonding_differs_from_the_bulks_angstrom": 3.5, "k_mesh": [4, 2, 1], "largest_force_eV_per_angstrom": 0.079, "relaxation_settled": true, "thickest_mixed_layer_angstrom": 0.0, "contact_atoms": 105, "contact_atoms_over_3.6_angstrom_from_the_semiconductors": 75, "structure_from_the_learned_potential": {"lattice_angstrom": [[6.519, 3.764, 0.0], [-6.519, 11.292, 0.0], [-3.664, -0.597, 40.549]], "species": ["V", "V", "V", "V", "V", "V", "V", "V", "V", "V", "V", "V", "V", "V", "V", "V", "V", "V", "V", "V", "V", "V", "V", "V", "V", "V", "V", "V", "V", "V", "Se", "Se", "Se", "Se", "Se", "Se", "Se", "Se", "Cd", "Cd", "Cd", "Cd", "Cd", "Cd", "Se", "Se", "Se", "Se", "Se", "Se", "Cd", "Cd", "Cd", "Cd", "Cd", "Cd", "Se", "Se", "Se", "Se", "Se", "Se", "Cd", "Cd", "Cd", "Cd", "Cd", "Cd", "Se", "Se", "Se", "Se", "Se", "Se", "Cd", "Cd", "Cd", "Cd", "Cd", "Cd", "Se", "Se", "Se", "Se", "Se", "Se", "Cd", "Cd", "Cd", "Cd", "Cd", "Cd", "Se", "Se", "Se", "Se", "Se", "Se", "Cd", "Cd", "Cd", "Cd", "Cd", "Cd", "Se", "Se", "Se", "Se", "Se", "Se", "Cd", "Cd", "Cd", "Cd", "Cd", "Se", "Se", "Se", "Se", "Se", "Se", "Se", "V", "V", "V", "V", "V", "V", "V", "V", "V", "V", "V", "V", "V", "V", "V", "V", "V", "V", "V", "V", "V", "V", "V", "V", "V", "V", "V", "V", "V", "V", "V", "V", "V", "V", "V", "V", "V", "V", "V", "V", "V", "V", "V", "V", "V", "V", "V", "V", "V", "V", "V", "V", "V", "V", "V", "V", "V", "V", "V", "V", "V", "V", "V", "V", "V", "V", "V", "V", "V", "V", "V", "V", "V", "V", "V"], "cartesian_positions_angstrom": [[-0.715, 12.148, -15.805], [0.561, 9.877, -15.792], [1.477, 3.386, -15.828], [-1.599, 3.589, -15.828], [1.843, 7.61, -15.808], [0.12, 5.608, -15.794], [3.199, 5.369, -15.805], [4.54, 3.127, -15.797], [-0.256, 1.364, -15.781], [-3.716, 12.409, -15.75], [-2.944, 5.853, -15.746], [-1.228, 7.843, -15.757], [-5.438, 10.42, -15.747], [-4.205, 8.121, -15.694], [-2.468, 10.139, -15.685], [0.676, 12.083, -13.821], [-0.855, 9.935, -13.797], [1.37, 1.401, -13.76], [3.364, 7.42, -13.755], [3.035, 3.33, -13.739], [-1.488, 5.575, -13.742], [-0.054, 3.496, -13.748], [0.252, 7.667, -13.72], [-0.411, 14.355, -13.699], [1.633, 5.577, -13.728], [4.767, 5.184, -13.706], [-2.136, 12.372, -13.658], [1.985, 9.648, -13.662], [-2.751, 7.969, -13.572], [-3.93, 10.288, -13.544], [1.837, 7.727, -11.945], [-1.626, 3.248, -11.943], [1.515, 3.82, -11.941], [1.967, 11.445, -11.904], [4.526, 2.939, -11.906], [-2.121, 10.637, -11.876], [-5.444, 11.237, -11.85], [-1.252, 7.085, -11.848], [-0.027, 7.508, -9.357], [0.02, 15.033, -9.314], [-2.153, 3.762, -9.275], [2.173, 3.763, -9.271], [-2.193, 11.273, -9.226], [-4.34, 7.513, -9.19], [-0.02, 12.538, -8.453], [2.182, 1.267, -8.436], [2.162, 8.746, -8.458], [-2.168, 8.761, -8.406], [4.364, 4.995, -8.472], [0.002, 5.032, -8.436], [0.0, 12.546, -5.757], [2.173, 1.255, -5.757], [2.173, 8.782, -5.757], [-2.173, 8.782, -5.757], [4.346, 5.018, -5.757], [0.0, 5.018, -5.757], [2.173, 11.292, -4.877], [-2.173, 11.292, -4.877], [4.346, 7.528, -4.877], [0.0, 7.528, -4.877], [0.0, 0.0, -4.877], [2.173, 3.764, -4.877], [2.173, 11.292, -2.212], [-2.173, 11.292, -2.212], [4.346, 7.528, -2.212], [0.0, 7.528, -2.212], [0.0, 0.0, -2.212], [2.173, 3.764, -2.212], [0.0, 12.546, -1.332], [2.173, 1.255, -1.332], [2.173, 8.782, -1.332], [-2.173, 8.782, -1.332], [4.346, 5.018, -1.332], [0.0, 5.018, -1.332], [0.0, 12.546, 1.332], [2.173, 1.255, 1.332], [2.173, 8.782, 1.332], [-2.173, 8.782, 1.332], [4.346, 5.018, 1.332], [0.0, 5.018, 1.332], [2.173, 11.292, 2.212], [-2.173, 11.292, 2.212], [4.346, 7.528, 2.212], [0.0, 7.528, 2.212], [0.0, 0.0, 2.212], [2.173, 3.764, 2.212], [2.173, 11.292, 4.877], [-2.173, 11.292, 4.877], [4.346, 7.528, 4.877], [0.0, 7.528, 4.877], [0.0, 0.0, 4.877], [2.173, 3.764, 4.877], [0.0, 12.546, 5.757], [2.173, 1.255, 5.757], [2.173, 8.782, 5.757], [-2.173, 8.782, 5.757], [4.346, 5.018, 5.757], [0.0, 5.018, 5.757], [0.003, 12.634, 8.407], [2.186, 1.277, 8.416], [2.013, 8.661, 8.384], [-2.069, 8.661, 8.41], [4.34, 5.067, 8.35], [-0.045, 5.1, 8.431], [-0.026, 7.481, 9.473], [2.204, 3.787, 9.257], [2.139, 11.234, 9.229], [-2.124, 11.279, 9.256], [-0.036, 0.101, 9.349], [4.287, 7.523, 9.34], [3.011, 3.651, 11.747], [2.154, 10.68, 11.734], [-1.758, 11.555, 11.789], [5.692, 4.43, 11.862], [4.164, 7.172, 11.919], [-1.801, 6.201, 12.476], [-4.396, 12.201, 12.461], [-0.017, 9.254, 12.53], [0.355, 3.53, 12.565], [0.305, 13.156, 12.566], [1.583, 6.545, 12.593], [-3.105, 9.221, 12.707], [-0.174, 6.994, 14.268], [4.075, 4.339, 14.319], [2.238, 2.504, 14.312], [1.62, 8.94, 14.32], [0.156, 11.143, 14.329], [-5.979, 11.562, 14.338], [-1.32, 13.369, 14.354], [-3.216, 7.122, 14.362], [-3.003, 11.387, 14.36], [-0.746, 2.492, 14.409], [1.129, 4.815, 14.433], [-1.84, 4.832, 14.459], [-1.513, 9.188, 14.473], [-4.687, 9.341, 14.479], [2.987, 6.684, 14.515], [-4.441, 11.54, 16.391], [-1.729, 7.021, 16.408], [5.582, 4.213, 16.415], [0.82, 2.502, 16.415], [1.705, 11.03, 16.427], [-1.368, 11.286, 16.422], [3.817, 2.236, 16.422], [0.026, 9.047, 16.434], [1.312, 6.806, 16.449], [0.317, 13.267, 16.453], [3.051, 8.803, 16.454], [2.599, 4.518, 16.456], [-0.418, 4.775, 16.46], [-3.09, 9.277, 16.495], [4.359, 6.499, 16.529], [-0.247, 6.922, 18.523], [-1.965, 4.902, 18.531], [2.793, 6.656, 18.556], [-1.557, 9.164, 18.53], [-3.29, 7.153, 18.523], [1.492, 8.922, 18.522], [-2.879, 11.409, 18.517], [-4.613, 9.398, 18.54], [0.172, 11.161, 18.526], [2.339, 2.373, 18.511], [0.614, 0.352, 18.516], [-1.136, 13.402, 18.527], [1.053, 4.651, 18.517], [-0.664, 2.607, 18.538], [4.09, 4.364, 18.53], [-1.78, 7.03, 20.607], [3.004, 8.791, 20.6], [1.266, 6.78, 20.608], [-3.086, 9.287, 20.612], [1.693, 11.043, 20.619], [-0.046, 9.04, 20.608], [-4.383, 11.536, 20.615], [0.394, 13.292, 20.62], [-1.343, 11.29, 20.625], [0.842, 2.501, 20.604], [5.621, 4.251, 20.615], [3.879, 2.247, 20.609], [-0.465, 4.769, 20.592], [4.316, 6.518, 20.604], [2.577, 4.507, 20.604], [-3.324, 7.147, 22.678], [1.466, 8.909, 22.694], [-0.268, 6.899, 22.665], [-4.623, 9.402, 22.698], [0.16, 11.164, 22.722], [-1.569, 9.157, 22.714], [0.618, 0.377, 22.717], [-1.111, 13.424, 22.721], [-2.847, 11.424, 22.697], [-0.671, 2.64, 22.664], [4.107, 4.391, 22.696], [2.379, 2.389, 22.678], [-1.998, 4.898, 22.672], [2.791, 6.651, 22.656], [1.06, 4.64, 22.675]]}, "structure_relaxed_in_r2scan": {"lattice_angstrom": [[6.519, 3.764, 0.0], [-6.519, 11.292, 0.0], [-3.657, -0.621, 40.391]], "species": ["V", "V", "V", "V", "V", "V", "V", "V", "V", "V", "V", "V", "V", "V", "V", "V", "V", "V", "V", "V", "V", "V", "V", "V", "V", "V", "V", "V", "V", "V", "Se", "Se", "Se", "Se", "Se", "Se", "Se", "Se", "Cd", "Cd", "Cd", "Cd", "Cd", "Cd", "Se", "Se", "Se", "Se", "Se", "Se", "Cd", "Cd", "Cd", "Cd", "Cd", "Cd", "Se", "Se", "Se", "Se", "Se", "Se", "Cd", "Cd", "Cd", "Cd", "Cd", "Cd", "Se", "Se", "Se", "Se", "Se", "Se", "Cd", "Cd", "Cd", "Cd", "Cd", "Cd", "Se", "Se", "Se", "Se", "Se", "Se", "Cd", "Cd", "Cd", "Cd", "Cd", "Cd", "Se", "Se", "Se", "Se", "Se", "Se", "Cd", "Cd", "Cd", "Cd", "Cd", "Cd", "Se", "Se", "Se", "Se", "Se", "Se", "Cd", "Cd", "Cd", "Cd", "Cd", "Se", "Se", "Se", "Se", "Se", "Se", "Se", "V", "V", "V", "V", "V", "V", "V", "V", "V", "V", "V", "V", "V", "V", "V", "V", "V", "V", "V", "V", "V", "V", "V", "V", "V", "V", "V", "V", "V", "V", "V", "V", "V", "V", "V", "V", "V", "V", "V", "V", "V", "V", "V", "V", "V", "V", "V", "V", "V", "V", "V", "V", "V", "V", "V", "V", "V", "V", "V", "V", "V", "V", "V", "V", "V", "V", "V", "V", "V", "V", "V", "V", "V", "V", "V"], "cartesian_positions_angstrom": [[-0.748, 12.155, -15.82], [0.569, 9.875, -15.804], [1.454, 3.405, -15.798], [-1.6, 3.585, -15.801], [1.863, 7.634, -15.8], [0.126, 5.621, -15.757], [3.193, 5.375, -15.779], [4.494, 3.117, -15.795], [-0.29, 1.363, -15.749], [-3.763, 12.426, -15.755], [-2.926, 5.845, -15.736], [-1.215, 7.853, -15.736], [-5.485, 10.414, -15.727], [-4.209, 8.142, -15.704], [-2.492, 10.122, -15.699], [0.692, 12.043, -13.888], [-0.913, 9.981, -13.877], [1.317, 1.441, -13.823], [3.365, 7.461, -13.736], [3.014, 3.3, -13.717], [-1.459, 5.538, -13.792], [-0.05, 3.503, -13.712], [0.261, 7.752, -13.728], [-0.476, 14.27, -13.718], [1.656, 5.66, -13.756], [4.721, 5.131, -13.735], [-2.243, 12.283, -13.685], [2.039, 9.748, -13.69], [-2.688, 7.993, -13.612], [-4.033, 10.265, -13.593], [1.846, 7.931, -11.918], [-1.631, 3.134, -11.911], [1.524, 3.98, -11.912], [1.982, 11.593, -11.929], [4.474, 2.721, -11.868], [-2.174, 10.503, -11.91], [-5.556, 11.333, -11.888], [-1.207, 6.991, -11.861], [0.007, 7.496, -9.388], [-0.016, 15.02, -9.338], [-2.156, 3.758, -9.284], [2.173, 3.73, -9.271], [-2.189, 11.274, -9.29], [-4.315, 7.525, -9.236], [-0.012, 12.525, -8.441], [2.171, 1.234, -8.423], [2.174, 8.762, -8.429], [-2.136, 8.762, -8.402], [4.35, 4.991, -8.442], [0.006, 5.02, -8.414], [0.0, 12.546, -5.757], [2.173, 1.255, -5.757], [2.173, 8.782, -5.757], [-2.173, 8.782, -5.757], [4.346, 5.018, -5.757], [0.0, 5.018, -5.757], [2.173, 11.292, -4.877], [-2.173, 11.292, -4.877], [4.346, 7.528, -4.877], [0.0, 7.528, -4.877], [0.0, 0.0, -4.877], [2.173, 3.764, -4.877], [2.173, 11.292, -2.212], [-2.173, 11.292, -2.212], [4.346, 7.528, -2.212], [0.0, 7.528, -2.212], [0.0, 0.0, -2.212], [2.173, 3.764, -2.212], [0.0, 12.546, -1.332], [2.173, 1.255, -1.332], [2.173, 8.782, -1.332], [-2.173, 8.782, -1.332], [4.346, 5.018, -1.332], [0.0, 5.018, -1.332], [0.0, 12.546, 1.332], [2.173, 1.255, 1.332], [2.173, 8.782, 1.332], [-2.173, 8.782, 1.332], [4.346, 5.018, 1.332], [0.0, 5.018, 1.332], [2.173, 11.292, 2.212], [-2.173, 11.292, 2.212], [4.346, 7.528, 2.212], [0.0, 7.528, 2.212], [0.0, 0.0, 2.212], [2.173, 3.764, 2.212], [2.173, 11.292, 4.877], [-2.173, 11.292, 4.877], [4.346, 7.528, 4.877], [0.0, 7.528, 4.877], [0.0, 0.0, 4.877], [2.173, 3.764, 4.877], [0.0, 12.546, 5.757], [2.173, 1.255, 5.757], [2.173, 8.782, 5.757], [-2.173, 8.782, 5.757], [4.346, 5.018, 5.757], [0.0, 5.018, 5.757], [-0.009, 12.654, 8.431], [2.166, 1.292, 8.444], [2.008, 8.708, 8.396], [-2.086, 8.701, 8.441], [4.323, 5.06, 8.364], [-0.037, 5.105, 8.458], [-0.03, 7.501, 9.442], [2.196, 3.797, 9.299], [2.138, 11.269, 9.235], [-2.14, 11.304, 9.261], [-0.054, 0.117, 9.37], [4.272, 7.542, 9.295], [2.956, 3.676, 11.845], [2.106, 10.768, 11.792], [-1.744, 11.57, 11.833], [5.683, 4.463, 11.916], [4.057, 7.293, 11.896], [-1.792, 6.259, 12.521], [-4.418, 12.196, 12.536], [0.004, 9.243, 12.549], [0.234, 3.566, 12.534], [0.335, 13.164, 12.567], [1.531, 6.52, 12.613], [-3.062, 9.247, 12.756], [-0.196, 6.931, 14.343], [4.112, 4.329, 14.396], [2.347, 2.461, 14.396], [1.638, 8.916, 14.351], [0.191, 11.137, 14.35], [-5.939, 11.542, 14.407], [-1.261, 13.361, 14.394], [-3.231, 7.079, 14.428], [-2.928, 11.401, 14.44], [-0.709, 2.439, 14.42], [1.148, 4.701, 14.447], [-1.867, 4.778, 14.465], [-1.464, 9.168, 14.523], [-4.669, 9.327, 14.517], [2.991, 6.613, 14.506], [-4.391, 11.502, 16.419], [-1.714, 6.998, 16.406], [5.607, 4.19, 16.449], [0.845, 2.46, 16.427], [1.741, 11.018, 16.452], [-1.339, 11.259, 16.456], [3.857, 2.219, 16.465], [0.054, 9.019, 16.449], [1.315, 6.763, 16.456], [0.364, 13.246, 16.482], [3.054, 8.749, 16.443], [2.601, 4.497, 16.464], [-0.418, 4.743, 16.435], [-3.063, 9.255, 16.513], [4.37, 6.459, 16.519], [-0.221, 6.899, 18.476], [-1.951, 4.868, 18.476], [2.805, 6.628, 18.499], [-1.532, 9.132, 18.494], [-3.27, 7.121, 18.478], [1.517, 8.9, 18.473], [-2.84, 11.382, 18.494], [-4.582, 9.369, 18.519], [0.198, 11.138, 18.512], [2.343, 2.359, 18.495], [0.626, 0.33, 18.488], [-1.117, 13.382, 18.502], [1.046, 4.633, 18.47], [-0.665, 2.589, 18.5], [4.097, 4.345, 18.497], [-1.766, 7.008, 20.525], [3.008, 8.781, 20.533], [1.276, 6.769, 20.536], [-3.067, 9.258, 20.548], [1.715, 11.013, 20.56], [-0.034, 9.017, 20.547], [-4.37, 11.508, 20.53], [0.417, 13.26, 20.58], [-1.328, 11.265, 20.587], [0.836, 2.482, 20.525], [5.619, 4.228, 20.563], [3.885, 2.223, 20.547], [-0.47, 4.757, 20.507], [4.304, 6.504, 20.537], [2.579, 4.485, 20.546], [-3.323, 7.125, 22.592], [1.475, 8.888, 22.608], [-0.261, 6.886, 22.566], [-4.608, 9.375, 22.6], [0.159, 11.138, 22.621], [-1.56, 9.133, 22.615], [0.611, 0.357, 22.614], [-1.104, 13.405, 22.621], [-2.844, 11.404, 22.59], [-0.686, 2.629, 22.559], [4.093, 4.375, 22.609], [2.367, 2.367, 22.582], [-2.005, 4.884, 22.58], [2.788, 6.637, 22.555], [1.056, 4.628, 22.582]]}}, {"contact_face": "(110)", "contact_strains_percent": [1.5, -3.9], "area_angstrom2": 98.1, "formula": "Cd41Se51V111", "electron_barrier_eV": 0.19, "hole_barrier_eV": 1.22, "interface_energy_J_per_m2": 0.14, "rough_electron_barrier_at_the_opposite_face_eV": -0.42, "depth_of_the_deepest_atom_whose_bonding_differs_from_the_bulks_angstrom": 3.4, "k_mesh": [4, 2, 1], "largest_force_eV_per_angstrom": 0.053, "relaxation_settled": true, "thickest_mixed_layer_angstrom": 0.5, "contact_atoms": 111, "contact_atoms_over_3.6_angstrom_from_the_semiconductors": 76, "structure_from_the_learned_potential": {"lattice_angstrom": [[6.519, 3.764, 0.0], [-6.519, 11.292, 0.0], [0.687, 3.01, 41.141]], "species": ["V", "V", "V", "V", "V", "V", "V", "V", "V", "V", "V", "V", "V", "V", "V", "V", "V", "V", "V", "V", "V", "V", "V", "V", "V", "V", "V", "V", "V", "V", "V", "V", "Se", "Se", "Se", "Se", "Se", "Se", "Se", "Se", "Cd", "Cd", "Cd", "Cd", "Cd", "Cd", "Se", "Se", "Se", "Se", "Se", "Se", "Cd", "Cd", "Cd", "Cd", "Cd", "Cd", "Se", "Se", "Se", "Se", "Se", "Se", "Cd", "Cd", "Cd", "Cd", "Cd", "Cd", "Se", "Se", "Se", "Se", "Se", "Se", "Cd", "Cd", "Cd", "Cd", "Cd", "Cd", "Se", "Se", "Se", "Se", "Se", "Se", "Cd", "Cd", "Cd", "Cd", "Cd", "Cd", "Se", "Se", "Se", "Se", "Se", "Se", "Cd", "Cd", "Cd", "Cd", "Cd", "Cd", "Se", "Se", "Se", "Se", "Se", "Se", "Cd", "Cd", "Cd", "Cd", "Cd", "Se", "Se", "Se", "Se", "Se", "Se", "V", "V", "V", "V", "V", "V", "V", "V", "V", "V", "V", "V", "V", "V", "V", "Se", "V", "V", "V", "V", "V", "V", "V", "V", "V", "V", "V", "V", "V", "V", "V", "V", "V", "V", "V", "V", "V", "V", "V", "V", "V", "V", "V", "V", "V", "V", "V", "V", "V", "V", "V", "V", "V", "V", "V", "V", "V", "V", "V", "V", "V", "V", "V", "V", "V", "V", "V", "V", "V", "V", "V", "V", "V", "V", "V", "V", "V", "V", "V", "V"], "cartesian_positions_angstrom": [[-3.948, 10.213, -15.966], [3.826, 6.262, -15.956], [-1.488, 9.766, -15.932], [1.37, 6.716, -15.909], [2.181, 1.547, -15.931], [4.233, 3.641, -15.921], [1.789, 4.121, -15.889], [-1.895, 12.358, -15.887], [-0.255, 2.011, -15.878], [0.552, 11.88, -15.848], [-0.662, 4.602, -15.841], [0.147, 14.467, -15.87], [0.958, 9.313, -15.809], [-1.078, 7.154, -15.79], [-3.529, 7.623, -15.788], [3.414, 8.848, -15.77], [-3.04, 11.234, -13.924], [2.938, 5.248, -13.915], [-2.403, 8.78, -13.852], [2.291, 7.707, -13.801], [5.258, 4.629, -13.767], [-5.363, 11.865, -13.779], [-1.68, 3.534, -13.711], [0.476, 5.536, -13.705], [-4.913, 9.159, -13.698], [-0.588, 10.93, -13.692], [0.798, 3.06, -13.693], [3.222, 2.584, -13.696], [-0.881, 13.413, -13.678], [-0.062, 8.253, -13.633], [1.921, 10.344, -13.555], [-2.061, 6.136, -13.487], [2.16, 4.142, -11.954], [-2.228, 12.284, -11.95], [-3.521, 8.022, -11.887], [-0.599, 2.23, -11.881], [-5.951, 10.476, -11.878], [3.503, 8.301, -11.839], [-0.32, 6.666, -11.767], [0.268, 9.836, -11.752], [0.024, -0.011, -9.291], [-2.157, 3.743, -9.326], [2.218, 11.269, -9.265], [-2.128, 11.362, -9.321], [-0.01, 7.572, -9.215], [2.143, 3.794, -9.229], [0.054, 12.533, -8.436], [2.177, 1.275, -8.474], [2.185, 8.776, -8.419], [-2.162, 8.866, -8.447], [4.364, 5.006, -8.472], [-0.033, 5.018, -8.418], [0.0, 12.546, -5.757], [2.173, 1.255, -5.757], [2.173, 8.782, -5.757], [-2.173, 8.782, -5.757], [4.346, 5.018, -5.757], [0.0, 5.018, -5.757], [2.173, 11.292, -4.877], [-2.173, 11.292, -4.877], [4.346, 7.528, -4.877], [0.0, 7.528, -4.877], [0.0, 0.0, -4.877], [2.173, 3.764, -4.877], [2.173, 11.292, -2.212], [-2.173, 11.292, -2.212], [4.346, 7.528, -2.212], [0.0, 7.528, -2.212], [0.0, 0.0, -2.212], [2.173, 3.764, -2.212], [0.0, 12.546, -1.332], [2.173, 1.255, -1.332], [2.173, 8.782, -1.332], [-2.173, 8.782, -1.332], [4.346, 5.018, -1.332], [0.0, 5.018, -1.332], [0.0, 12.546, 1.332], [2.173, 1.255, 1.332], [2.173, 8.782, 1.332], [-2.173, 8.782, 1.332], [4.346, 5.018, 1.332], [0.0, 5.018, 1.332], [2.173, 11.292, 2.212], [-2.173, 11.292, 2.212], [4.346, 7.528, 2.212], [0.0, 7.528, 2.212], [0.0, 0.0, 2.212], [2.173, 3.764, 2.212], [2.173, 11.292, 4.877], [-2.173, 11.292, 4.877], [4.346, 7.528, 4.877], [0.0, 7.528, 4.877], [0.0, 0.0, 4.877], [2.173, 3.764, 4.877], [0.0, 12.546, 5.757], [2.173, 1.255, 5.757], [2.173, 8.782, 5.757], [-2.173, 8.782, 5.757], [4.346, 5.018, 5.757], [0.0, 5.018, 5.757], [-0.061, 12.623, 8.45], [2.102, 1.269, 8.402], [2.24, 8.638, 8.404], [-2.277, 8.854, 8.381], [4.574, 4.923, 8.355], [0.044, 5.053, 8.424], [2.14, 11.171, 9.173], [-6.429, 11.27, 9.438], [-0.082, 7.589, 9.266], [2.285, 3.871, 9.273], [-2.051, 3.668, 9.346], [-2.287, 11.316, 9.426], [-3.591, 6.884, 11.634], [-0.915, 7.71, 11.76], [2.665, 4.508, 11.783], [4.758, 6.748, 11.884], [-3.175, 11.296, 11.92], [2.155, 7.964, 12.376], [-5.088, 9.144, 12.446], [0.002, 5.162, 12.467], [1.385, 1.991, 12.5], [5.274, 3.697, 12.576], [-0.537, 10.333, 12.604], [1.47, 6.142, 14.212], [-0.187, 1.317, 14.318], [3.892, 5.484, 14.298], [0.666, 11.362, 14.403], [0.951, 8.744, 14.39], [-0.999, 6.488, 14.39], [-1.465, 9.01, 14.44], [0.178, 13.826, 14.441], [-0.655, 3.882, 14.418], [-3.836, 9.684, 14.469], [1.827, 3.508, 14.418], [3.525, 8.199, 14.444], [-1.819, 11.61, 14.495], [4.201, 2.867, 14.509], [-4.201, 12.167, 14.498], [-3.412, 7.046, 14.77], [2.439, 7.138, 16.458], [0.411, 5.017, 16.488], [2.85, 4.552, 16.498], [5.297, 4.053, 16.526], [0.023, 7.583, 16.528], [0.805, 2.414, 16.52], [-0.384, 10.182, 16.571], [-1.646, 2.883, 16.522], [-2.029, 5.479, 16.568], [-4.87, 8.537, 16.609], [-0.792, 12.752, 16.603], [-5.29, 11.106, 16.6], [-2.827, 10.636, 16.633], [3.261, 1.937, 16.632], [2.001, 9.678, 16.666], [-2.357, 8.113, 16.725], [-0.994, 6.506, 18.729], [-1.39, 9.138, 18.811], [-1.821, 11.712, 18.774], [-4.279, 12.192, 18.759], [1.828, 3.495, 18.71], [1.446, 6.062, 18.686], [1.023, 8.628, 18.759], [0.63, 11.247, 18.763], [0.204, 13.839, 18.754], [4.286, 3.02, 18.743], [3.876, 5.592, 18.69], [3.481, 8.169, 18.717], [-3.446, 7.0, 18.781], [-3.868, 9.594, 18.786], [-0.204, 1.374, 18.716], [-0.596, 3.94, 18.713], [0.02, 7.588, 20.928], [-0.396, 10.182, 20.945], [-0.798, 12.77, 20.926], [3.269, 1.955, 20.911], [2.862, 4.543, 20.887], [2.458, 7.121, 20.896], [2.052, 9.711, 20.926], [-4.873, 8.536, 20.949], [-5.286, 11.128, 20.928], [5.31, 4.075, 20.901], [-1.62, 2.893, 20.886], [-2.022, 5.477, 20.916], [-2.429, 8.067, 20.95], [-2.842, 10.652, 20.955], [0.822, 2.428, 20.901], [0.422, 5.009, 20.889], [1.031, 8.664, 23.11], [0.627, 11.242, 23.116], [0.224, 13.83, 23.103], [4.297, 3.015, 23.05], [3.888, 5.603, 23.064], [3.474, 8.187, 23.056], [-3.446, 7.033, 23.1], [-3.854, 9.592, 23.148], [-4.261, 12.177, 23.099], [-0.186, 1.368, 23.084], [-0.588, 3.956, 23.062], [-1.003, 6.551, 23.11], [-1.412, 9.13, 23.15], [-1.818, 11.691, 23.095], [1.84, 3.483, 23.062], [1.442, 6.072, 23.079]]}, "structure_relaxed_in_r2scan": {"lattice_angstrom": [[6.519, 3.764, 0.0], [-6.519, 11.292, 0.0], [0.667, 3.011, 41.085]], "species": ["V", "V", "V", "V", "V", "V", "V", "V", "V", "V", "V", "V", "V", "V", "V", "V", "V", "V", "V", "V", "V", "V", "V", "V", "V", "V", "V", "V", "V", "V", "V", "V", "Se", "Se", "Se", "Se", "Se", "Se", "Se", "Se", "Cd", "Cd", "Cd", "Cd", "Cd", "Cd", "Se", "Se", "Se", "Se", "Se", "Se", "Cd", "Cd", "Cd", "Cd", "Cd", "Cd", "Se", "Se", "Se", "Se", "Se", "Se", "Cd", "Cd", "Cd", "Cd", "Cd", "Cd", "Se", "Se", "Se", "Se", "Se", "Se", "Cd", "Cd", "Cd", "Cd", "Cd", "Cd", "Se", "Se", "Se", "Se", "Se", "Se", "Cd", "Cd", "Cd", "Cd", "Cd", "Cd", "Se", "Se", "Se", "Se", "Se", "Se", "Cd", "Cd", "Cd", "Cd", "Cd", "Cd", "Se", "Se", "Se", "Se", "Se", "Se", "Cd", "Cd", "Cd", "Cd", "Cd", "Se", "Se", "Se", "Se", "Se", "Se", "V", "V", "V", "V", "V", "V", "V", "V", "V", "V", "V", "V", "V", "V", "V", "Se", "V", "V", "V", "V", "V", "V", "V", "V", "V", "V", "V", "V", "V", "V", "V", "V", "V", "V", "V", "V", "V", "V", "V", "V", "V", "V", "V", "V", "V", "V", "V", "V", "V", "V", "V", "V", "V", "V", "V", "V", "V", "V", "V", "V", "V", "V", "V", "V", "V", "V", "V", "V", "V", "V", "V", "V", "V", "V", "V", "V", "V", "V", "V", "V"], "cartesian_positions_angstrom": [[-3.955, 10.197, -15.945], [3.844, 6.259, -15.937], [-1.478, 9.764, -15.924], [1.377, 6.694, -15.905], [2.177, 1.532, -15.927], [4.245, 3.633, -15.909], [1.807, 4.107, -15.911], [-1.911, 12.35, -15.913], [-0.238, 1.987, -15.882], [0.538, 11.883, -15.84], [-0.632, 4.58, -15.832], [0.133, 14.472, -15.88], [0.968, 9.302, -15.796], [-1.069, 7.155, -15.785], [-3.512, 7.62, -15.815], [3.413, 8.838, -15.809], [-3.058, 11.225, -13.943], [2.959, 5.228, -13.949], [-2.424, 8.76, -13.888], [2.32, 7.704, -13.865], [5.298, 4.632, -13.702], [-5.385, 11.844, -13.749], [-1.646, 3.532, -13.698], [0.488, 5.511, -13.659], [-4.964, 9.137, -13.683], [-0.582, 10.93, -13.669], [0.808, 3.052, -13.71], [3.211, 2.562, -13.726], [-0.905, 13.394, -13.707], [-0.054, 8.249, -13.59], [1.89, 10.334, -13.578], [-2.007, 6.125, -13.541], [2.204, 4.149, -11.962], [-2.26, 12.253, -11.95], [-3.532, 8.04, -11.903], [-0.555, 2.295, -11.818], [-6.049, 10.457, -11.855], [3.475, 8.333, -11.885], [-0.342, 6.67, -11.74], [0.27, 9.83, -11.715], [0.004, 0.008, -9.265], [-2.141, 3.743, -9.396], [2.178, 11.254, -9.324], [-2.124, 11.335, -9.332], [-0.012, 7.586, -9.195], [2.127, 3.782, -9.247], [0.042, 12.539, -8.417], [2.183, 1.267, -8.454], [2.204, 8.77, -8.406], [-2.194, 8.847, -8.427], [4.34, 5.016, -8.453], [-0.037, 5.018, -8.402], [0.0, 12.546, -5.757], [2.173, 1.255, -5.757], [2.173, 8.782, -5.757], [-2.173, 8.782, -5.757], [4.346, 5.018, -5.757], [0.0, 5.018, -5.757], [2.173, 11.292, -4.877], [-2.173, 11.292, -4.877], [4.346, 7.528, -4.877], [0.0, 7.528, -4.877], [0.0, 0.0, -4.877], [2.173, 3.764, -4.877], [2.173, 11.292, -2.212], [-2.173, 11.292, -2.212], [4.346, 7.528, -2.212], [0.0, 7.528, -2.212], [0.0, 0.0, -2.212], [2.173, 3.764, -2.212], [0.0, 12.546, -1.332], [2.173, 1.255, -1.332], [2.173, 8.782, -1.332], [-2.173, 8.782, -1.332], [4.346, 5.018, -1.332], [0.0, 5.018, -1.332], [0.0, 12.546, 1.332], [2.173, 1.255, 1.332], [2.173, 8.782, 1.332], [-2.173, 8.782, 1.332], [4.346, 5.018, 1.332], [0.0, 5.018, 1.332], [2.173, 11.292, 2.212], [-2.173, 11.292, 2.212], [4.346, 7.528, 2.212], [0.0, 7.528, 2.212], [0.0, 0.0, 2.212], [2.173, 3.764, 2.212], [2.173, 11.292, 4.877], [-2.173, 11.292, 4.877], [4.346, 7.528, 4.877], [0.0, 7.528, 4.877], [0.0, 0.0, 4.877], [2.173, 3.764, 4.877], [0.0, 12.546, 5.757], [2.173, 1.255, 5.757], [2.173, 8.782, 5.757], [-2.173, 8.782, 5.757], [4.346, 5.018, 5.757], [0.0, 5.018, 5.757], [-0.049, 12.613, 8.475], [2.108, 1.271, 8.419], [2.242, 8.643, 8.425], [-2.262, 8.847, 8.395], [4.552, 4.924, 8.372], [0.044, 5.037, 8.442], [2.149, 11.184, 9.162], [-6.433, 11.27, 9.42], [-0.071, 7.578, 9.247], [2.279, 3.856, 9.276], [-2.059, 3.661, 9.356], [-2.268, 11.316, 9.419], [-3.51, 6.896, 11.636], [-0.824, 7.725, 11.795], [2.651, 4.512, 11.821], [4.738, 6.718, 11.927], [-3.119, 11.325, 11.949], [2.157, 8.016, 12.368], [-5.03, 9.149, 12.509], [-0.033, 5.131, 12.518], [1.329, 1.952, 12.484], [5.271, 3.629, 12.624], [-0.434, 10.361, 12.628], [1.473, 6.107, 14.263], [-0.217, 1.315, 14.357], [3.877, 5.481, 14.345], [0.691, 11.399, 14.474], [0.875, 8.692, 14.381], [-1.004, 6.531, 14.408], [-1.458, 9.043, 14.442], [0.185, 13.82, 14.472], [-0.676, 3.849, 14.466], [-3.791, 9.711, 14.537], [1.773, 3.485, 14.4], [3.493, 8.127, 14.46], [-1.795, 11.634, 14.475], [4.156, 2.866, 14.567], [-4.194, 12.172, 14.476], [-3.408, 6.982, 14.768], [2.437, 7.114, 16.484], [0.406, 4.998, 16.536], [2.817, 4.539, 16.533], [5.274, 4.061, 16.573], [0.014, 7.584, 16.538], [0.804, 2.4, 16.552], [-0.403, 10.196, 16.602], [-1.644, 2.87, 16.562], [-2.032, 5.465, 16.579], [-4.89, 8.551, 16.645], [-0.796, 12.775, 16.637], [-5.285, 11.12, 16.61], [-2.815, 10.641, 16.66], [3.259, 1.939, 16.654], [1.967, 9.668, 16.677], [-2.37, 8.119, 16.734], [-1.005, 6.505, 18.696], [-1.406, 9.123, 18.803], [-1.827, 11.711, 18.766], [-4.282, 12.195, 18.744], [1.825, 3.502, 18.702], [1.434, 6.054, 18.671], [1.01, 8.631, 18.743], [0.614, 11.239, 18.747], [0.206, 13.844, 18.746], [4.275, 3.021, 18.74], [3.872, 5.597, 18.692], [3.471, 8.175, 18.694], [-3.464, 6.992, 18.784], [-3.875, 9.586, 18.772], [-0.206, 1.378, 18.702], [-0.601, 3.936, 18.705], [0.006, 7.58, 20.898], [-0.408, 10.177, 20.919], [-0.806, 12.767, 20.905], [3.27, 1.958, 20.891], [2.851, 4.541, 20.865], [2.451, 7.116, 20.864], [2.041, 9.703, 20.897], [-4.884, 8.53, 20.927], [-5.291, 11.126, 20.917], [5.304, 4.072, 20.88], [-1.625, 2.895, 20.866], [-2.04, 5.471, 20.894], [-2.445, 8.06, 20.934], [-2.857, 10.648, 20.934], [0.809, 2.43, 20.883], [0.413, 5.0, 20.877], [1.022, 8.654, 23.092], [0.619, 11.234, 23.119], [0.213, 13.818, 23.088], [4.276, 3.0, 23.015], [3.873, 5.598, 23.0], [3.472, 8.186, 23.019], [-3.463, 7.025, 23.061], [-3.866, 9.6, 23.112], [-4.276, 12.176, 23.066], [-0.21, 1.366, 23.066], [-0.613, 3.95, 23.048], [-1.009, 6.54, 23.079], [-1.421, 9.109, 23.112], [-1.816, 11.682, 23.066], [1.83, 3.481, 23.046], [1.431, 6.061, 23.057]]}}], "notes_on_the_results": {"notes": ["in cells 1, 2 and 3 the two interfaces together are rich in the semiconductor's anions, as the search could choose among a face's endings and add atoms; a real contact with fewer to draw on could have another barrier", "at electron barriers under 0.16 eV the Fermi level is inside r²SCAN's own conduction band, whose electrons may hold the barrier up", "the search could add or remove atoms at the chemical potentials given, as if from a reservoir, and the interface energy includes what that gained; had the two crystals been their only source, with pure elements left over, the same cells would give 0.74 J/m², or less if those elements reacted in turn", "the calculated gap is 0.2 to 0.4 eV narrower than the measured one"]}, "run_times": ["structure search with the learned potential PET-MAD, 4 runs (117 to 203 atoms): 422 to 783 s each on 16 vCPUs (AMD EPYC, Intel Xeon).", "r²SCAN relaxation in our DFT code (117 atoms): 214 s on 16 vCPUs (AMD EPYC).", "r²SCAN single point in our DFT code (117 atoms): 1,156 s on 16 vCPUs (Intel Xeon).", "r²SCAN relaxation in our DFT code, 2 runs (197 to 203 atoms): 548 to 837 s each on 60 vCPUs (AMD EPYC).", "r²SCAN single point in our DFT code, 2 runs (197 to 203 atoms): 169 to 259 s each on 60 vCPUs (AMD EPYC)."]}